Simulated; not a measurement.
{"formula": "Nb3TeI7", "space_group": "P3m1", "property": "spontaneous polarisation and its reversal", "method": {"name": "r²SCAN+rVV10, with a search for a non-polar structure from which the Berry phase could be followed, at 0 K", "program": "The DFT code, with our own scripts for that search", "known_error": "The error of these figures isn't known, since our tests against measurement counted no such run."}, "notes": ["References were sought only in the crystal's primitive cell. An antipolar order that needs a larger cell wasn't tried, and could lie far lower, even below the crystal.", "The search can miss a real ferroelectric, as in our tests it did NaNO₂, which reverses by turning its groups.", "The values leave out spin–orbit coupling."], "caution": "Some of these results are doubtful; see the notes after them.", "structure": {"cell": {"a": 7.67, "c": 6.949}, "sites": [["Nb", "3d", 0.132, 0.868, 0], ["Te", "1a", 0, 0, 0.2971], ["I", "1b", "1/3", "2/3", 0.7865], ["I", "3d", 0.5012, 0.4988, 0.2229], ["I", "3d", 0.8309, 0.1691, 0.7363]], "relaxed_in": "r²SCAN+rVV10", "starting_structure": "a calculated one from the Materials Project"}, "values": {"spontaneous_polarisation_μC_per_cm2": null, "switching_barrier_upper_bound_meV_per_atom": null, "polar_well_depth_upper_bound_meV_per_atom": null, "ideal_switching_field_upper_bound_MV_per_cm": null}, "ground_state": {"method": "r²SCAN+rVV10", "program": "dft", "energy_above_hull_meV_per_atom": 0, "magnetic_order": "none"}, "notes_on_the_results": {"notes": ["This run failed a check, so its figures are only in these notes, as calculated, and aren't given as values. The non-polar structure that was found is so distant that, without a firm path to it, it says little of the polar well.", "No polarisation or barrier is given. The reference is a non-polar structure halfway to the reversed crystal, but it has no gap, or one under 0.15 eV, in r²SCAN+rVV10 (whose gaps are usually too narrow). Each atom is taken straight to a nearby place of its kind in the reversed copy, so routes on which a group turns far, and most on which layers slide, aren't tried.", "Relaxed with its symmetry held, the reference has space group P-6m2, and came out 386 meV per atom above the crystal.", "With its own axes and origin, it has a = 7.908 Å and c = 9.11 Å, with Nb at 3j (0.1071, 0.8929, 0), Te at 1b (0, 0, 0.5), I at 1c (1/3, 2/3, 0) and I at 6n (0.8332, 0.1668, 0.2186).", "The reference lies so high that it says little of how firmly the crystal is polar, and no depth is given for the polar well.", "The search found only far references, which take a large shear, or a shift of over 1.2 Å for some atom or 0.56 Å as a root mean square. A real crystal may well not switch by so long a route.", "The remaining notes are on the crystal's structure and ground state.", "At its size, the gap in r²SCAN+rVV10 is typically 20 to 40% too narrow, by our tests, and can be under half the real one."]}, "run_times": {"this_property": ["The learned potential PET-OMat, screening of polarisation-switching paths (11 atoms, 2 paths): 12 s on 4 vCPUs (Intel Xeon).", "r²SCAN+rVV10 relaxation, 6 runs (11 atoms): from 15 s (81 k-points, 5 steps) to 25 s (80 k-points, 14 steps) on 16 vCPUs (AMD EPYC), summing to 2.1 min.", "Together these used 34 vCPU-minutes."]}}